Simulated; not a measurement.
{"formula": "PtCu4Si", "space_group": "C2/m", "property": "optical response and colour of a metal", "method": {"name": "r²SCAN", "program": "dft", "known_error": "In our tests on 21 metals, its reflectance near 633 nm missed the measured one by 4 percentage points in the median, but by 19 to 28 in copper, TiN and AuAl₂, and in an earlier test by 38 in VN."}, "notes": ["The spectrum is that of independent particles, without local fields or spin–orbit coupling. The free electrons' damping isn't calculated, but taken as 0.1 eV. The transitions between bands are smeared by 0.1 eV, and their lifetimes, which would smooth peaks and dips, are left out.", "A reflectance is a flat surface's at normal incidence, and the colour is that of its mirror reflection in daylight. They and ε are means over polarisations. The film is free-standing and has that mean ε, and the sunlight is AM1.5G. The sphere is far smaller than the wavelength, and a value for a range is a mean over photon energy.", "r²SCAN puts the filled d bands of Cu too high, so any transitions from them begin too low, in a true metal by some tenths of an eV.", "The lowest plasmon is taken as the first energy at which ε₁ rises through zero with an ε₂ under 2, or under 5 if that zero is sharp. The strongest peak of energy loss can lie far higher. Over 8 eV ε₁ often grazes zero, so the plasmon can be many eV wide, and another zero could have counted. Its energy hasn't been tested against measurement."], "structure": {"cell": {"a": 8.366, "b": 3.868, "c": 4.987, "beta": 113.91}, "sites": [["Pt", "2a", 0, 0, 0], ["Cu", "4i", 0.3138, 0, 0.6618], ["Cu", "4i", 0.3493, 0, 0.188], ["Si", "2c", 0, 0, 0.5]], "relaxed_in": "r²SCAN", "starting_structure": "a calculated one from the Alexandria database"}, "values": {"unscreened_plasma_energy_of_free_electrons_eV": 6.3, "least_unscreened_plasma_energy_over_polarisations_eV": 5.55, "polarisation_of_plasmon_and_onset": "in the direction in which the crystal conducts best", "lowest_plasmon_eV": 17.45, "interband_onset_eV": null, "reflectance_percent": {"450 nm": 46, "550 nm": 59, "633 nm": 66, "650 nm": 67}, "permittivity_at_633_nm": {"ε1": -10, "ε2": 12}, "interband_ε2": {"0.5 eV": 74, "0.75 eV": 48, "1 eV": 37, "1.25 eV": 26, "1.5 eV": 17, "2 eV": 12, "3 eV": 9.4, "5 eV": 7.0}, "plasmonic_quality_−ε1/ε2_at_633_nm": 0.82, "colour_CIELAB": {"L*": 81, "a*": 2, "b*": 12, "C*": 13}, "sunlight_absorbed_by_an_opaque_piece_percent": 31, "daylight_through_a_10_nm_film_percent": 36, "width_of_hyperbolic_range_eV": 0.0, "absorption_of_a_small_sphere_in_water_um2_per_um3": {"400 to 700 nm": 24, "700 to 1350 nm": 3.7}, "mean_interband_ε2_from_800_to_2500_nm": 38}, "ground_state": {"method": "r²SCAN", "program": "dft", "energy_above_hull_meV_per_atom": 55, "magnetic_order": "none"}, "notes_on_the_results": {"notes": ["The free electrons' plasma energy is 6.30 eV (7.4 along c, 5.8 along b and 5.5 perpendicular to the bc plane). The plasmon is given for light polarised in the direction in which the crystal conducts best. With the transitions between bands, the lowest plasmon lies at 17.45 eV, where that polarisation's ε₁ rises through zero and ε₂, with the free electrons' part, is 1.1.", "For light polarised in the direction in which the crystal conducts best, the ε₂ of the transitions between bands is already over 1 at 0.3 eV, the lowest energy that is looked at, so no onset is given. A clear window, in which it stays under 1 just above the plasmon, is looked for only where the plasmon lies under 5 eV.", "At 633 nm, depending on the polarisation, the reflectance runs from 63 to 72%, a contrast of 9 points.", "The absorption of a small sphere of it in water has no strong, clear peak between 0.5 and 5 eV, but rises to 61 μm² per μm³ by 5 eV. The sphere's plasmon needs ε₁ near −3.5 and a small ε₂.", "From 2.78 eV to 6.45 eV, ε₁ is negative for one polarisation and positive for another, and that is the widest of several such stretches. But to count as hyperbolic it has to be larger in size than ε₂ in both, and no such range is 0.05 eV wide. Within that stretch it comes nearest at 5.12 eV, where ε is −1.2 + 7.0i at 15° from c and 1.3 + 6.9i along b."]}, "run_times": {"this_property": ["r²SCAN single point with independent-particle optics (6 atoms, 864 k-points, 432-point k-mesh for the optics, 80 bands, k·p interpolation between the k-points): 96 s on 4 vCPUs (AMD EPYC)."]}}